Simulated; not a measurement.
{"formula": "Sr4CeHfO8", "space_group": "P2/m", "property": "electric field gradients and quadrupole couplings", "method": {"name": "r²SCAN", "program": "dft", "known_error": "In our tests on 74 crystals, 83 quadrupole couplings of various elements lay typically 10% from the measured ones, and within 25% four times in five, though small ones can be far off."}, "notes": ["The gradients are for atoms at rest. Vzz is the tensor's principal value of largest size. A coupling is the size of eQVzz/h, for the isotope's tabulated quadrupole moment Q (Stone, IAEA, INDC(NDS)-0833, 2021). A site's number counts its element's sites in the structure's order.", "Spin–orbit coupling is left out, which can move the gradients at and beside Ce and Hf. In our tests it moved some heavy elements' by next to nothing, and Bi's in Bi₂Se₃ by over half.", "The remaining notes are on the crystal's structure and ground state.", "The gap in r²SCAN is typically 20 to 30% too narrow, by our tests."], "caution": "Some of these results are doubtful; see the notes after them.", "values": {"sites": {"Sr1": {"Vzz_1e21_V_per_m2": -8.08, "asymmetry": 0.62, "isotope": "87Sr", "quadrupole_coupling_size_MHz": 59.6, "highest_NQR_line_MHz": 9.62}, "Sr2": {"Vzz_1e21_V_per_m2": -5.37, "asymmetry": 0.01, "isotope": "87Sr", "quadrupole_coupling_size_MHz": 39.6, "highest_NQR_line_MHz": 6.6}, "Ce": {"Vzz_1e21_V_per_m2": 16.8, "asymmetry": 0.03}, "Hf": {"Vzz_1e21_V_per_m2": -40.3, "asymmetry": 0.93, "isotope": "177Hf", "quadrupole_coupling_size_MHz": 3287, "highest_NQR_line_MHz": 639}, "O1": {"Vzz_1e21_V_per_m2": 0.88, "asymmetry": 0.13, "Vzz_axis": "at 77° to its shortest bond (to Ce)", "isotope": "17O", "quadrupole_coupling_size_MHz": 0.545, "highest_NQR_line_MHz": 0.163}, "O2": {"Vzz_1e21_V_per_m2": 2.71, "asymmetry": 0.56, "Vzz_axis": "along b", "isotope": "17O", "quadrupole_coupling_size_MHz": 1.68, "highest_NQR_line_MHz": 0.477}, "O3": {"Vzz_1e21_V_per_m2": 0.55, "asymmetry": 0.35, "Vzz_axis": "at 84° to its shortest bond (to Ce)", "isotope": "17O", "quadrupole_coupling_size_MHz": 0.342, "highest_NQR_line_MHz": 0.1}, "O4": {"Vzz_1e21_V_per_m2": 1.38, "asymmetry": 0.45, "Vzz_axis": "at 87° to its shortest bond (to Hf)", "isotope": "17O", "quadrupole_coupling_size_MHz": 0.856, "highest_NQR_line_MHz": 0.248}}}, "structure": {"cell": {"a": 6.088, "b": 3.475, "c": 10.329, "beta": 90.8}, "sites": [["Sr", "2m", 0.0668, 0, 0.3265], ["Sr", "2m", 0.4351, 0, 0.8138], ["Ce", "1b", 0, 0.5, 0], ["Hf", "1h", 0.5, 0.5, 0.5], ["O", "2m", 0.232, 0, 0.0443], ["O", "2m", 0.2917, 0, 0.545], ["O", "2n", 0.1365, 0.5, 0.803], ["O", "2n", 0.3634, 0.5, 0.3175]], "relaxed_in": "r²SCAN", "starting_structure": "a calculated one, made by putting other elements into a structure from the Materials Project or the Crystallography Open Database and relaxing it with the learned potential PET-OMat"}, "ground_state": {"method": "r²SCAN", "program": "dft", "energy_above_hull_meV_per_atom": 39, "magnetic_order": "none"}, "notes_on_the_results": {"notes": ["By Löwdin's projections, O1's p orbital along the axis of Vzz holds 1.64 electrons, and the two across it 1.62 each on average; O2's p orbital along the axis of Vzz holds 1.64 electrons, and the two across it 1.68 each on average; O4's p orbital along the axis of Vzz holds 1.65 electrons, and the two across it 1.67 each on average. These counts move charge from anions to cations, so they compare only between sites with like neighbours, and to about 0.03 electron. In our tests an imbalance of under 0.2 electron followed the gradient poorly.", "Where the asymmetry is near 1, Vzz's sign and axis say little."]}, "run_times": {"this_property": ["r²SCAN single point with electric field gradients (14 atoms, 180 k-points): 37 s on 4 vCPUs (Intel Xeon).", "r²SCAN single point (14 atoms, 180 k-points): 27 s on 4 vCPUs (Intel Xeon).", "Together these used 4.3 vCPU-minutes."]}}